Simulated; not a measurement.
{"formula": "Y2MgS4", "space_group": "Fd-3m", "property": "Seebeck coefficient against doping and temperature", "of": {"carriers": "holes"}, "method": {"name": "Boltzmann equation at a constant relaxation time, on HSE06's bands with spin–orbit coupling, as our own script fitted them to its levels and r²SCAN's", "program": "The DFT code and BoltzTraP2 26.3.1", "known_error": "In our only tests with gaps over 1 eV in r²SCAN, on three oxides and TiCoSb, whose gaps reach 2.2 eV, it fell short of all 14 measured coefficients, typically by a third."}, "notes": ["BoltzTraP2 interpolated the bands from 38 k-points that symmetry leaves distinct, and misses further points near the edges by about 1 meV.", "Each mass is that of one parabolic band with as many holes and the same conductivity or Seebeck coefficient.", "While one sign of carrier conducts, the coefficient depends on how the relaxation time changes with energy, and not on its length. The second set of values has scattering in proportion to the density of states, which in doped crystals missed measurements by more, nearly always falling short, and sometimes had the wrong sign.", "Doping only moves the Fermi level in the static crystal's bands, which is crude at 10²¹ per cm³. Phonon drag and polarons are left out, and whether the crystal can be so doped or so heated isn't calculated.", "The remaining notes are on the crystal's structure and ground state.", "The gap in r²SCAN is typically 20 to 30% too narrow, by our tests."], "caution": "Some of these results are doubtful; see the notes after them.", "structure": {"origin_choice": 2, "cell": {"a": 11.141}, "sites": [["Y", "16c", 0, 0, 0], ["Mg", "8b", 0.375, 0.375, 0.375], ["S", "32e", 0.2456, 0.2456, 0.2456]], "relaxed_in": "r²SCAN", "starting_structure": "a calculated one from the Materials Project"}, "values": {"net_doping_per_cm3": [1e+18, 1e+19, 1e+20, 1e+21], "seebeck_coefficient_microvolt_per_K": {"300 K": [581, 384, 200, 80], "600 K": [696, 498, 305, 140], "900 K": [756, 558, 361, 177]}, "seebeck_coefficient_with_scattering_by_density_of_states_microvolt_per_K": {"300 K": [512, 316, 136, 33], "600 K": [615, 417, 226, 76], "900 K": [679, 481, 286, 114]}, "conductivity_over_relaxation_time_1e18_per_ohm_m_s": {"300 K": [0.021, 0.21, 2.0, 18], "600 K": [0.019, 0.19, 1.8, 17], "900 K": [0.017, 0.17, 1.6, 15]}, "fermi_level_below_the_valence_band_top_eV": {"300 K": [-0.11, -0.05, 0.02, 0.15], "600 K": [-0.28, -0.16, -0.04, 0.13], "900 K": [-0.48, -0.3, -0.12, 0.09]}, "conductivity_mass_in_electron_masses": {"300 K": [1.3, 1.3, 1.4, 1.6], "600 K": [1.5, 1.5, 1.5, 1.7], "900 K": [1.7, 1.7, 1.7, 1.9]}, "seebeck_mass_in_electron_masses": {"300 K": [2.0, 2.0, 2.1, 2.8], "600 K": [2.4, 2.4, 2.5, 2.8], "900 K": [2.5, 2.5, 2.6, 2.6]}, "highest_power_factor_over_relaxation_time_1e10_W_per_m_K2_s": {"300 K": 12, "600 K": 33, "900 K": 48}, "doping_at_that_power_factor_per_cm3": {"300 K": 9e+20, "600 K": 1e+21, "900 K": 1e+21}, "seebeck_coefficient_at_that_power_factor_microvolt_per_K": {"300 K": 83, "600 K": 140, "900 K": 177}, "with_a_coefficient_of_at_least_100_microvolt_per_K": {"highest_power_factor_over_relaxation_time_1e10_W_per_m_K2_s": {"300 K": 11}, "doping_at_that_power_factor_per_cm3": {"300 K": 6e+20}, "seebeck_coefficient_at_that_power_factor_microvolt_per_K": {"300 K": 102}}, "gap_of_these_bands_eV": 2.74}, "ground_state": {"method": "r²SCAN", "program": "dft", "energy_above_hull_meV_per_atom": 11, "magnetic_order": "none"}, "notes_on_the_results": {"notes": ["The bands are r²SCAN's, corrected by a fit to HSE06's own levels at 33 k-points. Near the edges the fit misses a point that is left out of it by about 1 meV, on average.", "The bands have a gap of 2.74 eV, against a gap of 2.24 eV in r²SCAN with spin–orbit coupling.", "Within 0.3 eV of their top, the valence bands have maxima at Γ (one valley, shared by 2 bands) and at Γ (one valley, 0.11 eV lower).", "The highest power factor is sought among the dopings of 10¹⁷ to 10²¹ per cm³ that give the coefficient the carriers' own sign, and leave the Fermi level within 0.5 eV of the gap. At 600 and 900 K it is still rising at one of those limits. At 300 K its coefficient is under 100 μV/K in size, so the carriers' own conduction of heat would leave a poor thermoelectric."]}, "run_times": {"this_property": ["r²SCAN+SOC single point with band energies, 3 runs (14 atoms, 3×3×3 k-mesh): from 6 s (bands at 10 k-points) to 25 s (bands at 42 k-points) on 16 vCPUs, summing to 41 s.", "r²SCAN+SOC single point with band energies (14 atoms, 3×3×3 k-mesh, bands at 3 k-points): 10 s on 4 vCPUs (AMD EPYC).", "Gaussian-process model of a hybrid's correction to the bands, 3 runs: 1 s each on 4 vCPUs (Intel Xeon), summing to 3 s.", "HSE06+SOC single point with band energies, 2 runs (14 atoms, 16 k-points, light settings): 69 s (bands at 12 k-points) and 3.5 min (bands at 18 k-points) on 16 vCPUs.", "BoltzTraP2, band interpolation and Boltzmann transport (14 atoms, 9 bands, 38 irreducible k-points): 4 s on 4 vCPUs (Intel Xeon).", "BoltzTraP2, band interpolation and search for valleys (14 atoms, 9 bands, 38 irreducible k-points): 2 s on 4 vCPUs (Intel Xeon).", "Together these used 87 vCPU-minutes."]}}